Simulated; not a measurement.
{"formula": "CuAlTeSe", "space_group": "Cc", "property": "point defect", "of": {"defect": "Al on Cu's site"}, "method": {"name": "HSE06 supercell at one k-point, with the atoms held where r²SCAN left them after a search in PBEsol, and corrected for its size", "program": "VASP 6.6.1, with our DFT code for the band gap and the permittivities, and pydefect 0.10.1 for the correction"}, "notes": ["Charges from +2 to −4 were calculated, in a supercell of 48 atoms whose images lie 10.8 Å apart. There, at one mean-value k-point, away from Γ, VASP relaxed 29 defect structures with PBEsol, and then, with r²SCAN, the best at each charge that the defect held. A relaxation stops, often at its first step in the second functional, once it is predicted to gain under 4 meV more in the first or 8 meV in the second, and that gain is counted. One that runs out of steps may have up to 50 meV left. The size correction (after Kumagai and Oba) uses a static permittivity of 9.6 to 9.9 by axis.", "This Al has its usual valence at a charge of +2, so at −2 the last electrons may be trapped on the host's atoms beside it. Only the nearest neighbours are listed, so longer bonds may be left out.", "The remaining notes are on the crystal's structure and ground state.", "r²SCAN puts Cu's and Ag's filled d levels too high, so such a compound's gap is typically 0.6 to 1.1 eV too narrow, and can close."], "caution": "Some of these results are doubtful; see the notes after them.", "values": {"host_band_gap_eV": 2.16, "stable_charges": [2, 0, -2], "transition_levels": [{"charges": "+2/0", "above_valence_band_eV": 1.25, "below_conduction_band_eV": 0.91}, {"charges": "0/-2", "above_valence_band_eV": 2.12, "below_conduction_band_eV": 0.04}]}, "structure": {"cell": {"a": 8.228, "b": 8.225, "c": 7.037, "beta": 124.99}, "sites": [["Cu", "4a", 0, 0.1375, 0], ["Al", "4a", 0.0245, 0.3869, 0.499], ["Te", "4a", 0.1355, 0.1218, 0.7498], ["Se", "4a", 0.1385, 0.3758, 0.2491]], "relaxed_in": "r²SCAN", "starting_structure": "a calculated one from the Open Quantum Materials Database"}, "ground_state": {"method": "r²SCAN", "program": "our DFT code", "energy_above_hull_meV_per_atom": 16, "magnetic_order": "none"}, "notes_on_the_results": {"notes": ["VASP then ran HSE06 on six of the defect's structures and on the perfect cell, with the atoms held. Those are the states that were stable in r²SCAN or might become so, and the hybrid hasn't tested any other charge. The valence-band top is the perfect cell's highest level, moved by r²SCAN's step from its k-point to the true top, and the gap of 2.2 eV is HSE06's by our DFT code. These values leave out spin–orbit coupling, which narrows the ground state's gap by 0.05 eV.", "As the Fermi level rises through the gap, the defect's charge goes from +2 to 0, then −2. (+2/0) lies 1.25 eV above the valence-band top and 0.91 eV below the conduction-band bottom. It takes more than one electron at once (negative U), and there the charge +1 lies 0.19 eV higher. (0/−2) lies 2.12 eV above the valence-band top and 0.04 eV below the conduction-band bottom. It takes more than one electron at once (negative U), and there the charge −1 lies 0.35 eV higher.", "Counting from the valence-band top, the study from r²SCAN's energies, in the same gap, has (+2/0) at 1.30 eV; (0/−2) at 2.12 eV.", "At a charge of +2, it has 2 Se at 2.44 Å and 2 Te at 2.61 Å, where Cu had 2 Se at 2.44 Å and 2 Te at 2.57 Å. At a charge of 0, it has 2 Se at 2.57 to 2.63 Å, 2 Al at 2.61 to 3.12 Å and 1 Te at 2.68 Å, where Cu had 2 Se at 2.44 Å and 2 Te at 2.57 Å (of which 1 Te is now 3.78 Å away), and lies 1.4 Å off the site. At a charge of −2, it has 2 Al at 2.58 Å, 2 Se at 2.61 to 2.73 Å and 1 Te at 2.93 Å, where Cu had 2 Se at 2.44 Å and 2 Te at 2.57 Å (of which 1 Te is now 3.42 Å away), and lies 1.0 Å off the site, and one Al atom has moved 1.6 Å towards the defect's site.", "At a charge of −4 at least one starting structure didn't settle, or rearranged the whole cell, and is left out. That near the conduction-band bottom, and at so high a charge, (0/−2) may not lie in the gap at all, given the error of the correction for the cell's size."], "on_the_method": {"known_error": "This sort of defect wasn't checked systematically, but donors' levels deeper than 0.1 eV were 0.3 eV from measured ones on average, and anion vacancies' 0.5 eV."}}, "run_times": {"this_property": ["Our DFT code, r²SCAN single point (8 atoms, 60 k-points): 10 s on 4 vCPUs (Intel Xeon).", "Our DFT code, HSE06 single point with band energies (8 atoms, 60 k-points, bands at 3 k-points): 89 s on 16 vCPUs (Intel Xeon).", "Our DFT code, r²SCAN single point with band energies (8 atoms, 100 k-points, bands at 4 k-points): 20 s on 4 vCPUs (Intel Xeon).", "Our DFT code, r²SCAN DFPT Γ-point phonons, permittivity and Born charges with their ground state (8 atoms, 75 k-points, 320-point k-mesh for the density and further k-points of its own for the field's response): 83 s on 16 vCPUs (AMD EPYC).", "pydefect, finite-size charge corrections, 41 runs: 2 to 6 s each on 4 vCPUs, summing to 1.8 min.", "Its runs, timed or not, include those on the perfect crystal, and the semilocal search for the defect's structures."]}}